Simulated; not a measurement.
{"formula": "Si2(CN2)N2", "space_group": "Aea2", "property": "point defect", "of": {"defect": "Si vacancy"}, "method": {"name": "HSE06 supercell at one k-point, with the atoms relaxed from where r²SCAN left them after a search in PBEsol, and corrected for its size, with r²SCAN's changes of energy in a larger supercell of 168 atoms", "program": "VASP 6.6.1, with our DFT code for the band gap and the permittivities, and pydefect 0.10.1 for the correction", "known_error": "This sort of defect wasn't checked systematically, but donors' levels deeper than 0.1 eV were 0.3 eV from measured ones on average, and anion vacancies' 0.5 eV; it binds localised holes less deeply than our study in r²SCAN, by up to 2 eV in the widest gaps; those tests had no larger supercell and no relaxation in the hybrid."}, "notes": ["Charges from +2 to −4 were calculated, in a supercell of 84 atoms whose images lie 10.9 Å apart. There, at one mean-value k-point, away from Γ, VASP relaxed 61 defect structures with PBEsol, and then, with r²SCAN, the best at each charge that the defect held. A relaxation stops, often at its first step in the second functional, once it is predicted to gain under 4 meV more in the first or 8 meV in the second, and that gain is counted. One that runs out of steps may have up to 50 meV left. The size correction (after Kumagai and Oba) uses a static permittivity of 4.9 to 8.8 by axis.", "At a charge of −2 or above, the vacancy's holes can bond the anions around it in many ways. So further starting structures brought those anions together, or moved one towards the empty site. The most promising new structures, if any, were also relaxed in r²SCAN, and count where it finds them clearly lower. A still lower one isn't ruled out.", "The remaining notes are on the crystal's structure and ground state.", "The gap in r²SCAN is typically 20 to 30% too narrow, by our tests."], "caution": "Some of these results are doubtful; see the notes after them.", "structure": {"cell": {"a": 5.469, "b": 13.925, "c": 4.85}, "sites": [["Si", "8b", 0.0971, 0.2023, 0], ["C", "4a", 0, 0, 0.0489], ["N", "8b", 0.0286, 0.0856, 0.0551], ["N", "8b", 0.1257, 0.2281, 0.6543]], "relaxed_in": "r²SCAN", "starting_structure": "a calculated one from the Materials Project"}, "values": {"host_band_gap_eV": 5.79, "stable_charges": [2, 1, 0, -2, -4], "transition_levels": [{"charges": "+2/+1", "above_valence_band_eV": 1.09, "below_conduction_band_eV": 4.71}, {"charges": "+1/0", "above_valence_band_eV": 2.18, "below_conduction_band_eV": 3.61}, {"charges": "0/-2", "above_valence_band_eV": 2.73, "below_conduction_band_eV": 3.07}, {"charges": "-2/-4", "above_valence_band_eV": 3.95, "below_conduction_band_eV": 1.84}]}, "ground_state": {"method": "r²SCAN", "program": "our DFT code", "energy_above_hull_meV_per_atom": 85, "magnetic_order": "none"}, "notes_on_the_results": {"notes": ["VASP then relaxed the perfect cell and eight of the defect's structures in HSE06, on the same lattice. The perfect cell's atoms moved by up to 0.02 Å, which gained 0.03 eV, and the defect's structures were given the same moves beforehand. The valence-band top is the perfect cell's highest level, moved by r²SCAN's step from its k-point to the true top. The gap of 5.79 eV is HSE06's by our DFT code on r²SCAN's structure, plus the 0.02 eV by which relaxing widened it at the cell's k-point.", "With r²SCAN, VASP also relaxed the states that are stable or nearly so in a larger supercell, of 168 atoms whose images lie 13.9 Å apart, and corrected them likewise. That changed their energies by +0.07 eV at +2, +0.03 eV at +1, −0.02 eV at 0, −0.02 eV at −1, −0.17 eV at −2, +0.10 eV at −3 and +0.24 eV at −4. HSE06 wasn't run in that cell, and its energies at those charges are given the same changes. A still larger cell might move a level by up to as much again, either way.", "As the Fermi level rises through the gap, the defect's charge goes from +2 to +1, then 0, then −2, then −4. (+2/+1) lies 1.09 eV above the valence-band top and 4.71 eV below the conduction-band bottom. (+1/0) lies 2.18 eV above the valence-band top and 3.61 eV below the conduction-band bottom. (0/−2) lies 2.73 eV above the valence-band top and 3.07 eV below the conduction-band bottom. It takes more than one electron at once (negative U), and there the charge −1 lies 0.18 eV higher. (−2/−4) lies 3.95 eV above the valence-band top and 1.84 eV below the conduction-band bottom. It takes more than one electron at once (negative U), and there the charge −3 lies 0.36 eV higher.", "Counting from the valence-band top, the study from r²SCAN's energies, in HSE06's gap of 5.77 eV on r²SCAN's structure, has (+2/+1) at 1.20 eV; (+1/0) at 1.96 eV; (0/−2) at 2.69 eV; (−2/−3) unsettled at 3.52 eV; (−3/−4) at 4.33 eV. That study's energy at a charge of −3 isn't plain r²SCAN's, whose self-interaction tends to spread a carrier. The trapped hole's energy is taken from its orbital, as calculated in the same structure without that carrier.", "At a charge of −4, one N atom nearby moves 1.2 Å away from the site, and then has 1 C at 1.18 Å, while one other N atom moves 0.6 Å away from the site. At a charge of −2, one N atom nearby moves 1.5 Å, and then has 1 C at 1.21 Å and 1 N at 1.39 Å, while one other N atom moves 0.8 Å. At a charge of 0, one N atom nearby moves 1.9 Å, into the empty site, and then has 2 N at 1.30 to 1.35 Å. At a charge of +1, with one unpaired electron and 58% of the atoms' spin on one N, one N atom nearby moves 2.3 Å, into the empty site, and then has 3 N at 1.39 Å. At a charge of +2, one N atom nearby moves 2.4 Å, into the empty site, and then has 3 N at 1.33 Å.", "The defect's own relaxation in HSE06 gained 0.06 eV at +2, 0.05 eV at +1, 0.04 eV at 0, 0.03 eV at −1, 0.03 eV at −2, 0.17 eV at −3 and 0.04 eV at −4. With self-interaction taken out, the study in r²SCAN traps a hole 4.33 eV from the valence-band top, at a charge of −3. Methods can differ by half an eV or more on such a carrier, even on one structure.", "The following capture's numbers are only for information, and aren't settled, since one of its two states isn't counted as stable. At a charge of −1 the defect can capture a hole from the valence-band top, which frees 2.91 eV. The atoms then move, by 3.2 amu^½ Å in mass-weighted distance, and give 1.18 eV to phonons, so the emission peaks at 1.73 eV. Of that relaxation, 0.25 eV is the correction for the cell's size, mostly for the ions' polarisation beyond it. The motion and its forces are only those within the cell. By the forces that set off that motion, the phonons' mean energy is 101 meV, and so the Huang–Rhys factor is 12. That makes the band 0.81 eV wide at half its height in the cold, and 0.83 eV at 300 K. The two states' parabolas cross 0.63 eV up, which is the classical barrier to capture without light. Any error in HSE06's gap passes into these energies. This capture is at the level (0/−1), 2.91 eV above the valence-band top and 2.89 eV below the conduction-band bottom. That isn't among the levels above, since the state at a charge of −1 misses being stable by 0.18 eV where it comes nearest. In that state, with one unpaired electron and 78% of the atoms' spin on one N, one N atom nearby moves 1.8 Å, into the empty site, and then has 2 N at 1.42 Å.", "At a charge of +1 and +2 it has in effect become N on Si's site beside a vacancy of N. No barrier to that change was calculated, so a plain vacancy may persist, with other levels. Only the nearest neighbours are listed, so longer bonds may be left out.", "HSE06 often makes so wide a gap too narrow, by a few tenths of an eV or, in the widest, by over 2 eV, so levels may lie further from one edge or both than is given, and one just inside the true gap may be missed."]}, "run_times": {"this_property": ["Our DFT code, r²SCAN single point (14 atoms, 75 k-points): 8 s on 4 vCPUs (AMD EPYC).", "Our DFT code, HSE06 single point with band energies (14 atoms, 36 k-points, bands at 5 k-points): 26 s on 16 vCPUs (AMD EPYC).", "Our DFT code, r²SCAN single point with band energies (14 atoms, 144 k-points, bands at 4 k-points): 12 s on 4 vCPUs (AMD EPYC).", "Our DFT code, r²SCAN DFPT Γ-point phonons, permittivity and Born charges with their ground state (14 atoms, 75 k-points, further k-points of its own for the field's response): 12 s on 16 vCPUs (AMD EPYC).", "pydefect, finite-size charge corrections, 72 runs: 2 to 6 s each on 4 vCPUs, summing to 2.9 min.", "Its runs, timed or not, include those on the perfect crystal, and the semilocal search for the defect's structures."]}}